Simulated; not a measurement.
{"formula": "SiO2", "space_group": "Pmma", "property": "Bader charges", "method": {"name": "r²SCAN, with Bader's analysis of the density", "program": "our DFT code", "known_error": "In our tests on over 100 crystals, our DFT code's and VASP's mean charges of an element differed by 0.01 e in the median, and by about 0.3 e at most, in perchlorates, where our DFT code's match a calculation with all the electrons."}, "notes": ["A Bader charge is not an oxidation state: in a salt it's usually smaller, and in an alloy it also counts how the atoms share the space.", "Our own script averages the atoms' charges, and gives any maximum of the density on a bond between two like atoms of a non-metal or metalloid to those atoms.", "The remaining notes are on the crystal's structure and ground state.", "The gap in r²SCAN is typically 20 to 30% too narrow, by our tests."], "caution": "The crystal's structure or ground state is in some doubt; see the notes after the results.", "values": {"mean_charges_e": {"Si": 3.38, "O": -1.69}, "mean_basin_volumes_Å3": {"Si": 2.7, "O": 18.5}}, "structure": {"cell": {"a": 5.239, "b": 7.427, "c": 8.13}, "sites": [["Si", "2e", 0.25, 0, 0.1132], ["Si", "4k", 0.25, 0.288, 0.3953], ["O", "2a", 0, 0, 0], ["O", "2f", 0.25, 0.5, 0.3536], ["O", "4h", 0, 0.2355, 0.5], ["O", "4k", 0.25, 0.1788, 0.2253]], "relaxed_in": "r²SCAN", "starting_structure": "a calculated one from the Alexandria database"}, "ground_state": {"method": "r²SCAN", "program": "our DFT code", "energy_above_hull_meV_per_atom": 20, "magnetic_order": "none"}, "notes_on_the_results": {"notes": ["The basins leave out 25% of the cell, where the density is under 0.001 electrons per bohr³.", "The remaining notes are on the crystal's structure and ground state.", "The crystal lies 20 meV per atom above another structure of this formula, a measured one (COD 9005017) in space group P3_221."]}, "run_times": {"this_property": ["Our DFT code, r²SCAN single point with Bader charges (18 atoms, 128 k-points): 32 s on 4 vCPUs (Intel Xeon)."]}}